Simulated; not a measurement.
{"material": "amorphous SiO₂/largely crystalline HfO₂ with an oxide layer of V, at 3.6×10¹⁴ cations/cm²", "family": "thinner and thicker dipole layers between amorphous silica and largely crystalline hafnia", "design": {"dopant": "V", "codopant": null, "share": 50, "cations": 4}, "added_cations_1e14_per_cm2": {"V": 3.63}, "method": "Learned potentials made this structure. NEP89 quenched the two films, and PET-MAD relaxed them, and then, with every mass set to 25 u, melted the middle of the stack at 5000 K, held it at 3200 K for 4.5 ps, cooled it to 1400 K in 9 ps and then to 100 K, and relaxed it. r²SCAN at 500 eV (PAW, Γ point, dipole correction) then relaxed it for up to 12 steps, towards 0.12 eV/Å. Atoms tagged 0 stayed where the potentials put them, and those tagged 2 moved as one body. The undoped stacks' and crystalline oxides' values were calculated beforehand in the DFT code, with the same PAW files. A threshold shift is the vacuum step of a blank, which is the same stack with a layer of HfO₂, less this stack's. The blank's layer has as many cations as this one. What HSE06 adds to the blank is taken from a blank with eight. No cell was tested for whether bonds still join the silica to the hafnia.", "check_against_measurements": "At this dose the method failed its check. With La, Al and Y, mean shifts from the blank were 0.165 V off, where predicting no shift gives 0.166, though the three came out in the measured order. From the stack with no layer, which wasn't the check's zero, they were 0.05 V off. The measured values were interpolated or scaled from other doses, and the other elements and quantities are unchecked at this one. No measured shift was compared for V.", "limits": "There is no silicon channel, gate metal or fixed charge, and the layer was put at the interface by hand. The potentials have no explicit long-range electrostatics. PET-MAD's energies favour large dipoles more than r²SCAN's do, so it probably exaggerates differences between layers. The slab's free faces can set its gap. The melt's height is fixed by an assumed volume for each oxide, which the added thickness mostly repeats.", "note": "This is one small glass. Its step scatters from glass to glass by 0.6 to 1.2 V, depending on the layer, so only the mean of many is a prediction. A state's shares are as the DFT code divides it among the atoms, and another division would give other shares.", "zero_of_the_shifts": "The blank only adds HfO₂ to HfO₂, which should shift nothing, yet its vacuum step lies 0.21 ± 0.05 V from that of the stack with no layer, for an unknown cause. So the zero of these shifts is unsure by about that much, and those from the blank were mostly more negative than the measured ones. This layer's mean shift is negative from the blank and positive from the stack with no layer, so the calculation doesn't show which way it moves a threshold.", "threshold_shift_of_all_cells_V": {"mean": -0.183, "standard_error": 0.064, "cells": 127, "mean_from_the_stack_with_no_layer": 0.032}, "r2SCAN": {"vacuum_step_hafnia_less_silica_eV": -0.946, "slab_gap_eV": 2.047, "highest_filled_state_shares": {"O": 0.94, "Si": 0.01, "Hf": 0.05, "V": 0.0}, "lowest_empty_state_shares": {"O": 0.24, "Si": 0.01, "Hf": 0.01, "V": 0.74}, "threshold_shift_V": -0.326, "largest_force_left_eV_per_angstrom": 0.053, "dopants": {"V": {"effective_coordination_number": 4.06, "oxygen_bond_angstrom": 1.754, "share_of_its_oxygens_on_Si": 0.24, "share_of_its_oxygens_on_Hf": 0.65}}, "Si_O_Si_bridges": 42, "oxygens_on_one_Si": 13, "O_O_bonds": 0}, "structure_from_the_learned_potentials": {"cell_angstrom": [10.5, 10.5, 29.0], "elements": "O Si O O O Si Si Si Si O O Si O O O O Si O O O O O O Si O Si O O O O O Si O O O O Si O O Si O O Si O Si Si O O O Si Si Si Si O Si Si O Si O O O Si Si O O O O O O O O O O Hf O O O Hf Hf Hf O O O Hf O O O O Hf Hf Hf Hf O Hf Hf O O O O O Hf Hf O O O Hf Hf Hf O O O O O O O Hf O O O O O O O Hf O O Hf Hf Hf O O Hf O O O O Hf O O O O O O Hf V O O O O V O V O O V O O O", "tags": "10011101111111000001100011010111011110101011100001010001110100000111000122221112212121111111212211222121222122221112111221121212211122112211221211111111111111", "positions_angstrom": [[4.956, 10.056, 12.175], [4.524, 10.298, 6.13], [1.972, 4.996, 6.676], [3.452, 0.098, 10.155], [2.06, 5.037, 15.535], [4.592, 3.105, 12.077], [3.104, 3.962, 7.246], [2.016, 4.375, 17.018], [5.582, 7.21, 10.454], [0.726, 8.319, 10.807], [4.777, 2.068, 16.214], [0.781, 9.235, 12.14], [3.618, 1.81, 12.322], [7.683, 4.435, 11.227], [4.598, 0.019, 7.768], [3.506, 0.895, 5.467], [0.924, 6.164, 7.141], [7.426, 4.479, 6.523], [9.435, 8.549, 8.84], [1.913, 2.75, 16.33], [7.574, 10.09, 12.465], [1.912, 10.171, 7.071], [0.801, 6.593, 8.71], [9.848, 1.529, 6.474], [0.749, 8.457, 13.557], [8.714, 4.867, 14.87], [3.828, 8.836, 5.906], [8.524, 2.0, 11.938], [4.62, 3.964, 6.579], [5.704, 7.393, 16.438], [7.053, 6.658, 9.998], [10.358, 7.477, 9.695], [3.237, 8.404, 8.424], [6.09, 2.784, 12.591], [7.558, 5.972, 15.149], [4.587, 6.072, 9.934], [3.573, 0.279, 11.771], [7.57, 10.186, 7.723], [8.196, 3.883, 13.7], [2.565, 8.672, 6.95], [10.161, 10.39, 12.081], [9.697, 3.078, 6.881], [7.626, 3.28, 12.36], [5.075, 6.032, 14.369], [6.256, 6.881, 15.047], [2.15, 1.126, 6.35], [9.974, 0.565, 7.787], [9.91, 5.659, 6.757], [6.497, 2.114, 7.11], [4.692, 4.544, 9.511], [7.138, 0.727, 6.54], [8.703, 0.435, 11.64], [8.919, 4.444, 7.229], [8.658, 4.427, 8.847], [4.135, 9.626, 9.053], [8.182, 5.45, 10.079], [5.295, 8.692, 9.818], [4.238, 6.097, 13.001], [6.092, 4.233, 8.725], [2.237, 10.04, 12.419], [2.488, 2.455, 7.246], [8.942, 10.105, 8.605], [6.124, 3.7, 7.182], [1.508, 7.546, 6.467], [8.492, 1.073, 5.695], [10.023, 5.675, 14.365], [8.585, 0.217, 10.051], [9.472, 6.37, 10.477], [3.309, 4.565, 8.711], [6.03, 0.002, 5.594], [0.724, 1.404, 5.617], [4.636, 3.276, 10.486], [3.648, 2.802, 21.715], [5.398, 3.919, 21.997], [0.151, 5.329, 21.515], [5.391, 5.29, 23.466], [5.194, 6.601, 19.23], [5.383, 2.945, 18.03], [6.965, 5.502, 19.406], [7.151, 1.336, 23.106], [7.149, 0.08, 21.524], [10.25, 1.531, 17.494], [1.897, 0.04, 23.478], [2.124, 9.559, 14.818], [7.145, 8.053, 21.707], [1.783, 9.469, 19.912], [1.976, 1.047, 18.578], [2.112, 5.92, 17.851], [1.669, 7.994, 18.293], [3.618, 10.444, 19.348], [0.06, 0.329, 19.398], [0.425, 5.396, 19.407], [3.636, 5.33, 21.515], [1.278, 6.51, 14.572], [8.902, 3.918, 22.0], [8.895, 5.293, 23.467], [0.493, 4.142, 17.797], [6.935, 4.309, 17.85], [8.903, 0.04, 23.476], [5.398, 0.041, 23.48], [5.396, 9.171, 22.007], [3.49, 5.432, 19.425], [3.645, 0.078, 21.523], [0.12, 9.425, 17.895], [0.15, 2.803, 21.717], [3.642, 6.581, 23.1], [1.899, 3.92, 22.003], [8.854, 3.119, 17.926], [0.15, 0.081, 21.519], [0.144, 8.055, 21.71], [5.402, 2.483, 23.526], [1.891, 7.733, 23.53], [1.977, 6.819, 19.973], [5.542, 9.486, 19.876], [5.306, 4.135, 19.849], [3.65, 1.334, 23.106], [7.613, 7.204, 18.624], [8.939, 9.552, 19.899], [10.209, 7.08, 18.571], [1.901, 2.483, 23.533], [5.396, 7.731, 23.528], [0.823, 0.502, 15.249], [5.308, 10.162, 17.19], [7.143, 6.584, 23.096], [8.938, 4.471, 19.619], [7.141, 5.329, 21.511], [5.778, 8.261, 18.167], [8.896, 9.171, 22.003], [0.15, 1.332, 23.107], [7.198, 1.862, 17.9], [3.606, 8.676, 18.293], [7.278, 0.417, 19.379], [7.152, 2.804, 21.712], [8.892, 7.733, 23.527], [9.01, 8.016, 16.349], [1.961, 4.139, 19.98], [1.894, 9.171, 22.003], [3.644, 8.054, 21.716], [3.552, 4.036, 17.764], [1.736, 7.972, 15.98], [1.895, 5.291, 23.477], [8.9, 2.484, 23.533], [4.039, 4.522, 12.6], [0.144, 6.585, 23.1], [6.154, 9.787, 13.464], [2.9, 0.153, 16.435], [2.76, 6.694, 13.22], [6.535, 8.244, 14.129], [7.526, 9.533, 17.891], [1.318, 1.278, 16.756], [8.944, 3.905, 16.13], [4.667, 0.41, 15.89], [5.19, 7.074, 12.043], [8.977, 1.618, 19.643], [8.996, 8.369, 17.882], [6.232, 0.447, 14.646], [4.113, 9.747, 14.52], [5.05, 1.422, 19.268]]}, "structure_after_r2SCAN": {"cell_angstrom": [10.5, 10.5, 29.0], "elements": "O Si O O O Si Si Si Si O O Si O O O O Si O O O O O O Si O Si O O O O O Si O O O O Si O O Si O O Si O Si Si O O O Si Si Si Si O Si Si O Si O O O Si Si O O O O O O O O O O Hf O O O Hf Hf Hf O O O Hf O O O O Hf Hf Hf Hf O Hf Hf O O O O O Hf Hf O O O Hf Hf Hf O O O O O O O Hf O O O O O O O Hf O O Hf Hf Hf O O Hf O O O O Hf O O O O O O Hf V O O O O V O V O O V O O O", "tags": "10011101111111000001100011010111011110101011100001010001110100000111000122221112212121111111212211222121222122221112111221121212211122112211221211111111111111", "positions_angstrom": [[5.153, 10.156, 12.115], [4.524, 10.298, 6.13], [1.972, 4.996, 6.676], [3.526, 0.149, 10.154], [2.363, 5.286, 15.617], [4.752, 3.188, 12.155], [3.104, 3.962, 7.246], [2.4, 4.624, 17.096], [5.644, 7.224, 10.426], [0.782, 8.357, 10.835], [5.168, 2.273, 16.274], [0.932, 9.319, 12.154], [3.789, 1.872, 12.37], [7.767, 4.511, 11.262], [4.598, 0.019, 7.768], [3.506, 0.895, 5.467], [0.924, 6.164, 7.141], [7.426, 4.479, 6.523], [9.435, 8.549, 8.84], [2.309, 2.987, 16.403], [7.742, 10.191, 12.48], [1.912, 10.171, 7.071], [0.801, 6.593, 8.71], [9.848, 1.529, 6.474], [0.949, 8.601, 13.605], [9.008, 4.993, 14.836], [3.828, 8.836, 5.906], [8.693, 2.09, 11.909], [4.62, 3.964, 6.579], [6.132, 7.525, 16.526], [7.088, 6.657, 9.908], [10.398, 7.515, 9.713], [3.237, 8.404, 8.424], [6.265, 2.855, 12.621], [7.868, 6.134, 15.06], [4.6, 6.114, 9.931], [3.746, 0.358, 11.763], [7.57, 10.186, 7.723], [8.44, 3.964, 13.713], [2.565, 8.672, 6.95], [10.332, 10.493, 12.045], [9.697, 3.078, 6.881], [7.802, 3.356, 12.395], [5.323, 6.194, 14.452], [6.55, 7.03, 15.078], [2.15, 1.126, 6.35], [9.974, 0.565, 7.787], [9.91, 5.659, 6.757], [6.497, 2.114, 7.11], [4.698, 4.584, 9.515], [7.138, 0.727, 6.54], [8.853, 0.518, 11.628], [8.919, 4.444, 7.229], [8.658, 4.427, 8.847], [4.135, 9.626, 9.053], [8.231, 5.48, 10.071], [5.308, 8.695, 9.794], [4.474, 6.179, 13.087], [6.092, 4.233, 8.725], [2.415, 10.112, 12.42], [2.488, 2.455, 7.246], [8.942, 10.105, 8.605], [6.124, 3.7, 7.182], [1.508, 7.546, 6.467], [8.492, 1.073, 5.695], [10.328, 5.772, 14.317], [8.652, 0.244, 10.053], [9.509, 6.407, 10.486], [3.309, 4.565, 8.711], [6.03, 0.002, 5.594], [0.724, 1.404, 5.617], [4.675, 3.39, 10.57], [4.081, 3.107, 21.791], [5.831, 4.224, 22.073], [0.584, 5.634, 21.591], [5.824, 5.595, 23.542], [5.614, 6.871, 19.299], [5.791, 3.21, 18.067], [7.382, 5.763, 19.476], [7.584, 1.641, 23.182], [7.582, 0.384, 21.6], [10.656, 1.793, 17.55], [2.33, 0.345, 23.554], [2.421, 9.755, 14.814], [7.578, 8.358, 21.783], [2.195, 9.747, 19.979], [2.402, 1.262, 18.572], [2.51, 6.17, 17.929], [2.086, 8.262, 18.33], [4.035, 10.694, 19.432], [0.481, 0.598, 19.459], [0.844, 5.674, 19.49], [4.069, 5.635, 21.591], [1.529, 6.7, 14.616], [9.334, 4.223, 22.075], [9.328, 5.598, 23.542], [0.876, 4.396, 17.879], [7.349, 4.579, 17.911], [9.336, 0.345, 23.552], [5.831, 0.346, 23.555], [5.828, 9.476, 22.082], [3.916, 5.702, 19.492], [4.078, 0.383, 21.598], [0.523, 9.69, 17.939], [0.583, 3.108, 21.793], [4.074, 6.886, 23.176], [2.332, 4.225, 22.079], [9.264, 3.396, 17.982], [0.583, 0.385, 21.594], [0.577, 8.359, 21.786], [5.835, 2.788, 23.602], [2.324, 8.038, 23.606], [2.412, 7.1, 20.022], [5.975, 9.77, 19.921], [5.729, 4.395, 19.909], [4.082, 1.638, 23.182], [8.032, 7.479, 18.731], [9.379, 9.831, 19.964], [10.636, 7.363, 18.667], [2.334, 2.788, 23.609], [5.829, 8.035, 23.604], [1.19, 0.734, 15.282], [5.715, 10.342, 17.146], [7.576, 6.888, 23.171], [9.35, 4.759, 19.692], [7.574, 5.634, 21.587], [6.199, 8.508, 18.206], [9.329, 9.476, 22.078], [0.583, 1.637, 23.182], [7.607, 2.125, 17.977], [4.026, 8.941, 18.359], [7.702, 0.683, 19.442], [7.585, 3.109, 21.788], [9.324, 8.038, 23.603], [9.411, 8.192, 16.446], [2.386, 4.419, 20.051], [2.327, 9.476, 22.079], [4.077, 8.359, 21.792], [3.952, 4.298, 17.817], [2.054, 8.187, 16.008], [2.328, 5.596, 23.553], [9.332, 2.788, 23.609], [4.252, 4.59, 12.763], [0.577, 6.89, 23.176], [6.307, 9.939, 13.483], [3.272, 0.338, 16.424], [3.009, 6.831, 13.275], [6.717, 8.404, 14.155], [7.954, 9.803, 17.954], [1.702, 1.507, 16.795], [9.283, 4.105, 16.144], [5.014, 0.628, 15.9], [5.392, 7.076, 12.036], [9.404, 1.896, 19.7], [9.415, 8.62, 17.964], [6.511, 0.64, 14.62], [4.419, 9.954, 14.488], [5.422, 1.687, 19.277]]}, "run_times": ["melt and quench of 2 cells with the learned potential PET-MAD, 64 runs (158 atoms): 4,164 to 5,514 s each on 4 vCPUs (AMD EPYC).", "r²SCAN relaxation, 128 runs (158 atoms): 107 to 878 s each on 16 vCPUs (AMD EPYC, Intel Xeon).", "HSE06 single point, 4 runs (158 atoms): 490 to 1,251 s each on 16 vCPUs (AMD EPYC, Intel Xeon)."]}